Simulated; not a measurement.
{"formula": "BaCaV2O7", "space_group": "Pnma", "property": "dielectric response", "method": {"name": "r²SCAN perturbation theory, at 0 K", "program": "dft", "known_error": "In our tests against measurements, in r²SCAN, electronic permittivities under 5, in transition metals' compounds, were typically 10% off (4 crystals), and static ones under 20 were 4% off (85, mostly measured at room temperature)."}, "notes": ["The indices and the reflectance, at normal incidence, hold well below the gap and above the vibrations, and the polarisability is by Clausius and Mossotti's relation. A single permittivity is a mean over directions, and the single index and the reflectance follow from the mean electronic permittivity. The principal indices are listed lowest first, and the birefringence is their spread.", "Tensors have x along a and y in the plane of a and b, and a Born tensor is that of the atom at its site's listed position, with a row for each direction of the field. An element's sites are numbered in the structure's order.", "The listed frequencies are harmonic, at Γ and transverse, with each degenerate set given once. Stability away from Γ wasn't calculated.", "The remaining notes are on the crystal's structure and ground state.", "In our tests on thirteen oxides of pentavalent V, the gap in r²SCAN was from 13% narrower than the measured one to 30% wider, and more often wider."], "structure": {"cell": {"a": 15.481, "b": 5.786, "c": 7.418}, "sites": [["Ba", "4c", 0.2131, 0.25, 0.1376], ["Ca", "4c", 0.4463, 0.25, 0.3854], ["V", "4c", 0.1436, 0.25, 0.6615], ["V", "4c", 0.441, 0.25, 0.8051], ["O", "4c", 0.0369, 0.25, 0.559], ["O", "4c", 0.2237, 0.25, 0.5135], ["O", "4c", 0.3522, 0.25, 0.9261], ["O", "8d", 0.0587, 0.5197, 0.1596], ["O", "8d", 0.1545, 0.0164, 0.7969]], "relaxed_in": "r²SCAN", "starting_structure": "a calculated one from the Materials Project"}, "values": {"static_permittivity": 12.7, "electronic_permittivity": 3.44, "ionic_permittivity": 9.23, "refractive_index": 1.86, "principal_refractive_indices": [1.832, 1.85, 1.883], "birefringence": 0.051, "reflectance_below_the_gap": 0.09, "electronic_polarisability_Å3_per_formula_unit": 17.8, "static_permittivity_tensor": [[9.92, 0, 0], [0, 18.5, 0], [0, 0, 9.61]], "electronic_permittivity_tensor": [[3.55, 0, 0], [0, 3.42, 0], [0, 0, 3.36]], "born_charges_e": [{"site": "Ba", "mean": 2.99, "tensor": [[3.34, 0, -0.42], [0, 2.7, 0], [-0.32, 0, 2.93]]}, {"site": "Ca", "mean": 2.59, "tensor": [[2.16, 0, 0.02], [0, 2.98, 0], [0.05, 0, 2.62]]}, {"site": "V1", "mean": 3.48, "tensor": [[3.82, 0, 0.39], [0, 3.56, 0], [-0.69, 0, 3.07]]}, {"site": "V2", "mean": 3.48, "tensor": [[3.73, 0, 0.46], [0, 3.33, 0], [-0.41, 0, 3.38]]}, {"site": "O1", "mean": -1.87, "tensor": [[-3.89, 0, 0.24], [0, -0.73, 0], [0.42, 0, -1.0]]}, {"site": "O2", "mean": -1.71, "tensor": [[-1.94, 0, 1.0], [0, -0.96, 0], [1.16, 0, -2.23]]}, {"site": "O3", "mean": -1.65, "tensor": [[-2.5, 0, 1.13], [0, -0.78, 0], [1.42, 0, -1.67]]}, {"site": "O4", "mean": -1.82, "tensor": [[-1.12, 0.08, 0.14], [-0.1, -2.45, -1.11], [0.01, -0.79, -1.89]]}, {"site": "O5", "mean": -1.84, "tensor": [[-1.25, 0.12, -0.23], [-0.03, -2.6, 1.02], [-0.02, 0.79, -1.66]]}], "infrared_active_frequencies_cm-1": [48, 54, 74, 77, 96, 107, 108, 111, 122, 135, 145, 146, 166, 175, 182, 202, 204, 216, 224, 251, 253, 259, 275, 281, 286, 312, 359, 364, 365, 386, 397, 400, 413, 419, 436, 436, 598, 602, 730, 774, 785, 840, 851, 854, 880, 897, 933, 937, 962, 986], "permittivity_that_each_adds": [3.97, 0.45, 0.4, 0.03, 0.15, 0.01, 0.0, 0.4, 0.42, 0.02, 0.63, 0.05, 0.15, 0.31, 0.0, 0.0, 0.17, 0.01, 0.05, 0.4, 0.19, 0.01, 0.01, 0.02, 0.11, 0.04, 0.02, 0.0, 0.02, 0.0, 0.01, 0.11, 0.01, 0.02, 0.04, 0.0, 0.01, 0.02, 0.26, 0.25, 0.03, 0.1, 0.02, 0.11, 0.06, 0.0, 0.01, 0.04, 0.04, 0.01], "other_optical_frequencies_cm-1": [38, 39, 45, 46, 59, 66, 79, 94, 95, 98, 103, 107, 112, 118, 122, 130, 130, 137, 137, 140, 142, 148, 151, 158, 166, 168, 177, 179, 182, 184, 190, 203, 230, 247, 249, 251, 252, 253, 254, 264, 269, 271, 272, 280, 306, 346, 349, 356, 365, 366, 374, 385, 386, 390, 392, 394, 399, 402, 406, 425, 434, 617, 618, 711, 720, 774, 799, 799, 836, 839, 842, 849, 859, 890, 916, 926, 928, 968, 988], "highest_polar_longitudinal_frequency_cm-1": 1001}, "ground_state": {"method": "r²SCAN", "program": "dft", "energy_above_hull_meV_per_atom": 0, "magnetic_order": "none"}, "notes_on_the_results": {"notes": ["Of the 9.23 that the ions add to the mean permittivity, 3.97 comes from the vibration at 48 cm⁻¹ (kinetic energy 50% Ba and 38% O). The polar vibrations' mean frequency, weighted by what each adds and taken over inverse squares, is 66 cm⁻¹.", "The lowest optical vibration's kinetic energy is 86% Ba and 11% O, and the highest one's 73% O and 27% V.", "The structure's symmetry forbids piezoelectricity."]}, "run_times": {"this_property": ["r²SCAN DFPT Γ-point phonons, permittivity and Born charges with their ground state (44 atoms, 18 k-points, further k-points of its own for the field's response): 2.6 min on 16 vCPUs (AMD EPYC)."]}}